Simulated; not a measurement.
{"formula": "Sr3BN3", "space_group": "P4/mmm", "property": "point defect", "of": {"defect": "N vacancy", "site": ["N", "1c", 0.5, 0.5, 0]}, "method": {"name": "r²SCAN supercell at one k-point, searched from several starting structures in PBEsol, corrected for its size, and set against HSE06's band edges", "program": "VASP 6.6.1, with our DFT code for the band edges and the permittivity, and pydefect 0.10.1 for the correction", "known_error": "Seven anion vacancies' levels were 0.6 eV from measured ones on average; formation energies were 0.5 eV off for Schottky and Frenkel pairs, nearly all in halides, and a like calculation of neutral oxygen vacancies was 0.8 eV off."}, "caution": "Some of these results are doubtful; see the notes after them.", "structure": {"cell": {"a": 3.825, "c": 8.395}, "sites": [["Sr", "1a", 0, 0, 0], ["Sr", "2h", 0.5, 0.5, 0.2858], ["B", "1b", 0, 0, 0.5], ["N", "1c", 0.5, 0.5, 0], ["N", "2g", 0, 0, 0.3392]], "relaxed_in": "r²SCAN", "starting_structure": "a calculated one from the Open Quantum Materials Database"}, "values": {"host_band_gap_eV": 1.33, "stable_charges": [2, 1, 0], "further_charges_may_be_stable": true, "transition_levels": [{"charges": "+2/+1", "above_valence_band_eV": 0.91, "below_conduction_band_eV": 0.41}, {"charges": "+1/0", "above_valence_band_eV": 1.31, "below_conduction_band_eV": 0.01, "kind": "shallow donor"}], "formation_energy_with_fermi_level_at_valence_band_top_eV": {"+2": -1.26, "+1": -0.35, "0": 0.97}, "formation_energy_with_fermi_level_in_mid_gap_eV": 0.07, "growth_for_these_energies": {"favours_the_defect": "most", "chemical_potentials_from_elements_at_0_K_eV": {"N": -1.73}, "in_equilibrium_with": ["solid Sr₂N from the Materials Project", "solid Sr₃B₂N₄ from OQMD"]}, "opposite_growth": {"chemical_potentials_from_elements_at_0_K_eV": {"N": -1.03}, "in_equilibrium_with": ["N₂ gas at 1000 K and 1 bar"], "adds_to_formation_energy_eV": 0.7}, "unpaired_electrons": {"+2": 1, "+1": 0}, "capture_of_a_carrier": {"charge_before": 1, "captures": "hole", "zero_phonon_line_eV": 0.91, "relaxation_energy_eV": 0.4, "mean_phonon_energy_meV": 40, "huang_rhys_factor": 9.9, "classical_barrier_to_nonradiative_capture_eV": 0.16, "emission_peak_if_radiative_eV": 0.51, "emission_width_at_300_K_eV": 0.37}}, "ground_state": {"method": "r²SCAN", "program": "our DFT code", "energy_above_hull_meV_per_atom": 0, "magnetic_order": "none"}, "notes_on_the_results": {"notes": ["Charges from +3 to +1 were calculated, in a supercell of 56 atoms whose images lie 10.8 Å apart. There, at one mean-value k-point, away from Γ, VASP relaxed seven defect structures with PBEsol, and then, with r²SCAN, the best at each charge that the defect held. A relaxation stops, often at its first step in the second functional, once it is predicted to gain under 4 meV more in the first or 8 meV in the second, and that gain is counted. One that runs out of steps may have up to 50 meV left. The size correction (after Kumagai and Oba) uses a static permittivity of 17 to 21 by axis. Of two sites it is on the one that is lowest at a charge of +3, by 2.31 eV in PBEsol. Its other charges were started only there, and on another site its levels may differ.", "Aligned by the mean electrostatic potential, HSE06's valence-band top lies 0.42 eV below r²SCAN's, and its conduction-band bottom 0.02 eV above r²SCAN's, whose gap is 0.89 eV with the supercell's settings. Unless it is said below, a deep level stays put while those edges move, so its depth changes by that edge's shift.", "The level (+1/0) is shallow: no supercell had that charge, and a hydrogen-like model with a calculated band mass of 0.33 free-electron masses binds it by roughly 0.012 eV.", "At a charge of +2, with one unpaired electron and 35% of the atoms' spin on two Sr, its 6 nearest Sr (at first 2.40 to 2.70 Å away) move about 0.15 Å outwards. At a charge of +1, its 6 nearest Sr (at first 2.40 to 2.70 Å away) move about 0.1 Å outwards.", "At a charge of +1 the defect can capture a hole from the valence-band top, which frees 0.91 eV. The atoms then move, by 1.2 amu^½ Å in mass-weighted distance, and give 0.40 eV to phonons, so the emission peaks at 0.51 eV. Of that relaxation, 0.29 eV is the correction for the cell's size, mostly for the ions' polarisation beyond it. The motion and its forces are only those within the cell. By the forces that set off that motion, the phonons' mean energy is 40 meV, and so the Huang–Rhys factor is 9.9. That makes the band 0.30 eV wide at half its height in the cold, and 0.37 eV at 300 K. The two states' parabolas cross 0.16 eV up, which is the classical barrier to capture without light. Any error in HSE06's gap passes into these energies. Stiff modes rule the phonons' mean energy, so the Huang–Rhys factor is a lower bound. In our tests in GaN, this method's emission peaks were 0.15 to 0.9 eV too low.", "No run was made at a charge of 0, so a deeper state there isn't ruled out. No run was made at a negative charge, since the search stops where PBEsol shows no level of the defect's own for more electrons, so such a state isn't ruled out.", "With the Fermi level at the valence-band top, the formation energy is −0.17 eV at a charge of +3. By these runs that charge is never stable, and in a larger cell the defect may not keep it.", "N₂ is taken as no richer than at 1000 K and 1 bar, and all else is at 0 K. With the Fermi level less than 0.63 eV above the valence-band top its energy is below zero, so it would form until it had pushed the Fermi level back.", "The remaining notes are on the crystal's structure and ground state.", "At its size, the gap in r²SCAN is typically 20 to 40% too narrow, by our tests, and can be under half the real one."]}, "run_times": {"this_property": ["Our DFT code, r²SCAN single point (7 atoms, 72 k-points): 6 s on 4 vCPUs (Intel Xeon).", "Our DFT code, HSE06 single point (7 atoms, 128 k-points): 18 s on 16 vCPUs (Intel Xeon).", "Our DFT code, r²SCAN single point with band energies (7 atoms, 144 k-points, bands at 4 k-points): 8 s on 4 vCPUs (Intel Xeon).", "Our DFT code, r²SCAN DFPT Γ-point phonons, permittivity and Born charges with their ground state (7 atoms, 192 k-points, 605-point k-mesh for the density and further k-points of its own for the field's response): 23 s on 16 vCPUs (AMD EPYC).", "pydefect, finite-size charge corrections, 12 runs: 2 to 4 s each on 4 vCPUs (Intel Xeon), summing to 28 s.", "Its runs, timed or not, include those on the perfect crystal, and any on an element, but not those behind its hull of competing phases."]}}